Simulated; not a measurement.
{"material": "amorphous Si₀.₉Ca₀.₁O₁.₉ on Si", "family": "amorphous insulators on silicon, germanium and other cubic channels", "design": {"channel": "Si", "host": "Si", "guest": "Ca", "share": 0.1, "nitrogen": 0}, "what": "one cell of amorphous Si₀.₉Ca₀.₁O₁.₉", "formula": "Ca4O76Si36", "method": "Quenched from the melt with the learned potential PET-MAD, which also gave the vibrations, and relaxed with its cell in r²SCAN (our DFT code). The gap with vibrations is from one snapshot, so its difference from the gap at rest is noisy. A gap is at Γ. It passes over one filled level for every 20 anions, and up to as many empty ones that are spread over fewer than ten atoms. The optical permittivity is from r²SCAN in VASP.", "check_against_measurements": {"summary": "This method failed its check, against internal photoemission from one group on 12 channels and photoemission from seven groups on silicon. Between channels, a change in the insulator's conduction edge over the channel's valence edge was 0.68 eV off (root mean square), where 0.5 was allowed and predicting no change gives 0.70. A change of insulator was 0.69 eV off for electrons, against 0.64, and 0.87 for holes, against 0.92. Without silica, both were about twice as far off as predicting no change. Against internal photoemission, the conduction edges of insulators other than silica lay 0.5 eV too low on silicon, on average, and 0.5 eV too high on germanium. Barriers for holes were 0.7 eV too high on average, and Al₂O₃'s and HfO₂'s on silicon 0.9 to 2.3 eV too high. Nine of the alloy channels weren't compared, SiGe among them. The channel's gap, which the barrier for electrons subtracts, is unchecked, as are the density, the permittivity and the bonds.", "properties": {}}, "caveats": ["By our own rule, a cell is partly crystallised if its cations' strongest Bragg peak is over half a perfect crystal's. Glassy ones have 0.15 to 0.4 of it, and some lie between.", "The hybrid's gaps of these glasses can miss those of real films by about 2 eV either way. Silica's is 9.9 eV against a measured 8.9 (Afanas'ev and Stesmans, 2000)."], "quench_ps": 13.8, "partly_crystallised": false, "density_g_cm3": 2.435, "optical_permittivity_zz": 2.29, "gap_ev": {"r2scan": 4.791, "hse06": 5.881, "dielectric_dependent_pbe0": 8.5, "dielectric_dependent_pbe0_with_vibrations": 8.402}, "cations": {"Ca": {"anions_around": 5.25, "median_bond_angstrom": 2.446}, "Si": {"anions_around": 4.028, "median_bond_angstrom": 1.621}}, "largest_force_left_ev_angstrom": 0.041, "structure_from_learned_potential": {"lattice_angstrom": [[11.806, 0.0, 0.0], [0.0, 11.806, 0.0], [0.0, 0.0, 11.806]], "sites_fractional": [["O", 0.5061, 0.7098, 0.4385], ["O", 0.1261, 0.1221, 0.6575], ["O", 0.1196, 0.5504, 0.5517], ["O", 0.6909, 0.4027, 0.6345], ["Si", 0.5806, 0.582, 0.8621], ["Si", 0.007, 0.9208, 0.3189], ["Si", 0.8754, 0.2711, 0.449], ["Si", 0.949, 0.5141, 0.8389], ["O", 0.3236, 0.0694, 0.3752], ["O", 0.8752, 0.4482, 0.7434], ["O", 0.2433, 0.0195, 0.1758], ["Si", 0.4921, 0.7914, 0.7424], ["O", 0.5042, 0.5777, 0.2012], ["O", 0.7522, 0.2699, 0.7985], ["Si", 0.1473, 0.485, 0.6678], ["Si", 0.771, 0.966, 0.7248], ["Si", 0.3968, 0.5737, 0.705], ["O", 0.0901, 0.5921, 0.2195], ["O", 0.1285, 0.9734, 0.368], ["Si", 0.4592, 0.2941, 0.0795], ["O", 0.974, 0.2418, 0.5372], ["Si", 0.0435, 0.2707, 0.2517], ["O", 0.5861, 0.7073, 0.8003], ["Si", 0.6937, 0.4228, 0.5019], ["O", 0.4629, 0.0132, 0.2128], ["O", 0.5955, 0.2505, 0.073], ["Si", 0.457, 0.0359, 0.3486], ["O", 0.0126, 0.2765, 0.1193], ["O", 0.1766, 0.4312, 0.0761], ["O", 0.6904, 0.8383, 0.4539], ["O", 0.8556, 0.0624, 0.7828], ["O", 0.6768, 0.4888, 0.8339], ["O", 0.795, 0.7818, 0.9849], ["Si", 0.0552, 0.2386, 0.649], ["O", 0.4498, 0.3005, 0.7287], ["O", 0.1888, 0.7113, 0.3852], ["O", 0.2707, 0.381, 0.8755], ["O", 0.6462, 0.006, 0.7517], ["O", 0.1395, 0.1817, 0.2886], ["Si", 0.2073, 0.0657, 0.2994], ["Si", 0.813, 0.0136, 0.2223], ["Si", 0.7924, 0.9327, 0.4573], ["O", 0.792, 0.892, 0.1714], ["Si", 0.3, 0.7148, 0.0396], ["O", 0.8889, 0.6341, 0.8552], ["O", 0.4728, 0.3508, 0.2174], ["O", 0.4432, 0.889, 0.8251], ["O", 0.5881, 0.5909, 0.9963], ["Si", 0.4315, 0.4744, 0.2557], ["O", 0.3744, 0.0016, 0.9982], ["Si", 0.2819, 0.4563, 0.9891], ["Si", 0.711, 0.2412, 0.1437], ["Si", 0.5415, 0.6631, 0.1024], ["O", 0.689, 0.2643, 0.2754], ["O", 0.2371, 0.7392, 0.1589], ["O", 0.4756, 0.9205, 0.4225], ["O", 0.6336, 0.7531, 0.1403], ["O", 0.2763, 0.5173, 0.6949], ["Si", 0.5584, 0.8274, 0.4853], ["Ca", 0.5712, 0.1692, 0.7961], ["O", 0.9197, 0.8925, 0.4203], ["Si", 0.9186, 0.318, 0.0278], ["O", 0.2293, 0.9686, 0.8134], ["Si", 0.8693, 0.1904, 0.8201], ["O", 0.2735, 0.595, 0.9773], ["O", 0.6559, 0.5485, 0.4636], ["O", 0.0036, 0.818, 0.8847], ["O", 0.799, 0.9751, 0.5861], ["Si", 0.8777, 0.7743, 0.8755], ["O", 0.0954, 0.3936, 0.2849], ["O", 0.3707, 0.1928, 0.1239], ["O", 0.8008, 0.3363, 0.0977], ["Si", 0.7709, 0.7658, 0.1194], ["Si", 0.5194, 0.5774, 0.47], ["O", 0.9739, 0.248, 0.7566], ["O", 0.9516, 0.0202, 0.2413], ["Ca", 0.1417, 0.7759, 0.7816], ["O", 0.4009, 0.4217, 0.0454], ["O", 0.3782, 0.7121, 0.7171], ["O", 0.5997, 0.3349, 0.456], ["O", 0.1339, 0.3505, 0.6484], ["Si", 0.0976, 0.6772, 0.4968], ["Si", 0.2441, 0.074, 0.7158], ["Si", 0.1414, 0.716, 0.2543], ["Ca", 0.8948, 0.568, 0.3182], ["Si", 0.3304, 0.9221, 0.8965], ["Si", 0.3636, 0.2849, 0.8298], ["O", 0.4322, 0.7346, 0.0601], ["O", 0.7621, 0.1962, 0.4702], ["O", 0.7578, 0.0172, 0.3506], ["O", 0.8116, 0.8413, 0.7708], ["Si", 0.6453, 0.2216, 0.3959], ["O", 0.5468, 0.1277, 0.3934], ["O", 0.4595, 0.5325, 0.8195], ["Si", 0.1684, 0.4778, 0.2047], ["O", 0.9284, 0.2554, 0.324], ["O", 0.8981, 0.2061, 0.9518], ["O", 0.4792, 0.5554, 0.5984], ["O", 0.1378, 0.7715, 0.588], ["O", 0.8241, 0.4032, 0.4522], ["Ca", 0.2671, 0.8873, 0.5014], ["O", 0.317, 0.0158, 0.6206], ["O", 0.5352, 0.8351, 0.62], ["O", 0.4452, 0.2491, 0.9376], ["O", 0.2862, 0.1732, 0.7997], ["Si", 0.3657, 0.0577, 0.1221], ["O", 0.9767, 0.6698, 0.4414], ["O", 0.265, 0.8091, 0.9446], ["Si", 0.7476, 0.404, 0.7558], ["O", 0.9507, 0.4303, 0.952], ["O", 0.8351, 0.667, 0.1815], ["O", 0.0451, 0.8126, 0.2451], ["O", 0.7668, 0.1143, 0.1424], ["O", 0.4479, 0.4956, 0.3908], ["O", 0.0738, 0.5321, 0.778], ["O", 0.2952, 0.501, 0.2455]]}, "structure_after_r2scan": {"lattice_angstrom": [[11.785, 0.23, 0.1], [0.23, 11.763, 0.152], [0.1, 0.152, 11.753]], "sites_fractional": [["O", 0.5006, 0.7131, 0.4476], ["O", 0.1367, 0.1252, 0.6459], ["O", 0.1313, 0.556, 0.5475], ["O", 0.6944, 0.3981, 0.6282], ["Si", 0.5815, 0.5746, 0.868], ["Si", 0.0052, 0.9285, 0.3182], ["Si", 0.876, 0.2666, 0.4438], ["Si", 0.9465, 0.5114, 0.8302], ["O", 0.3218, 0.0683, 0.3773], ["O", 0.8757, 0.4528, 0.7311], ["O", 0.2465, 0.0159, 0.1796], ["Si", 0.4937, 0.7882, 0.7464], ["O", 0.489, 0.5765, 0.2027], ["O", 0.7633, 0.269, 0.7961], ["Si", 0.1532, 0.4865, 0.6646], ["Si", 0.7713, 0.9713, 0.726], ["Si", 0.3993, 0.5724, 0.7107], ["O", 0.0902, 0.6018, 0.2277], ["O", 0.122, 0.9834, 0.3684], ["Si", 0.4507, 0.294, 0.0855], ["O", 0.9776, 0.2458, 0.5316], ["Si", 0.0392, 0.2722, 0.245], ["O", 0.5872, 0.7016, 0.8074], ["Si", 0.6927, 0.42, 0.495], ["O", 0.4671, 0.0094, 0.2168], ["O", 0.5893, 0.254, 0.0677], ["Si", 0.4587, 0.0382, 0.3518], ["O", 0.0136, 0.2738, 0.1118], ["O", 0.1688, 0.4412, 0.0786], ["O", 0.6942, 0.8296, 0.4531], ["O", 0.8689, 0.0606, 0.7667], ["O", 0.6764, 0.4801, 0.8308], ["O", 0.7908, 0.7768, 0.9872], ["Si", 0.0624, 0.2431, 0.6402], ["O", 0.4611, 0.3129, 0.7435], ["O", 0.1944, 0.7194, 0.3869], ["O", 0.2647, 0.3844, 0.8781], ["O", 0.653, 0.0221, 0.7682], ["O", 0.1456, 0.191, 0.2822], ["Si", 0.2075, 0.0693, 0.2999], ["Si", 0.8034, 0.0066, 0.2179], ["Si", 0.7869, 0.9307, 0.4567], ["O", 0.7845, 0.8828, 0.1757], ["Si", 0.301, 0.7155, 0.0366], ["O", 0.8838, 0.6315, 0.8518], ["O", 0.4688, 0.3493, 0.2226], ["O", 0.4445, 0.8873, 0.8279], ["O", 0.5948, 0.5764, 0.0029], ["Si", 0.4231, 0.472, 0.2636], ["O", 0.379, 0.0032, 0.0013], ["Si", 0.2748, 0.4609, 0.9892], ["Si", 0.7057, 0.2366, 0.1367], ["Si", 0.5403, 0.6548, 0.1024], ["O", 0.6893, 0.2588, 0.2696], ["O", 0.2456, 0.7356, 0.1613], ["O", 0.4808, 0.9239, 0.4295], ["O", 0.6299, 0.7416, 0.1436], ["O", 0.2796, 0.5186, 0.6982], ["Si", 0.5622, 0.8251, 0.4902], ["Ca", 0.5819, 0.1831, 0.8273], ["O", 0.919, 0.9001, 0.4223], ["Si", 0.9182, 0.3081, 0.0181], ["O", 0.2329, 0.9819, 0.818], ["Si", 0.8808, 0.1849, 0.813], ["O", 0.2674, 0.6007, 0.9733], ["O", 0.6517, 0.5475, 0.4572], ["O", 0.0002, 0.81, 0.8876], ["O", 0.783, 0.9739, 0.5845], ["Si", 0.8746, 0.7705, 0.8765], ["O", 0.0729, 0.3998, 0.2793], ["O", 0.3687, 0.1914, 0.1372], ["O", 0.7967, 0.325, 0.0843], ["Si", 0.7671, 0.758, 0.1226], ["Si", 0.5151, 0.5777, 0.473], ["O", 0.9834, 0.2486, 0.7518], ["O", 0.9409, 0.0199, 0.2337], ["Ca", 0.1438, 0.7928, 0.7832], ["O", 0.3922, 0.4226, 0.049], ["O", 0.3811, 0.7131, 0.718], ["O", 0.6003, 0.3349, 0.4509], ["O", 0.1399, 0.3534, 0.6387], ["Si", 0.1024, 0.6858, 0.4989], ["Si", 0.2534, 0.0788, 0.7108], ["Si", 0.1464, 0.7219, 0.2569], ["Ca", 0.9039, 0.5719, 0.3292], ["Si", 0.333, 0.9279, 0.9002], ["Si", 0.3626, 0.2886, 0.8322], ["O", 0.435, 0.7277, 0.0455], ["O", 0.7643, 0.1925, 0.4677], ["O", 0.7467, 0.0147, 0.3475], ["O", 0.8102, 0.8437, 0.7725], ["Si", 0.6459, 0.2187, 0.3932], ["O", 0.5433, 0.132, 0.3934], ["O", 0.458, 0.5334, 0.8296], ["Si", 0.1599, 0.4809, 0.2088], ["O", 0.9271, 0.2441, 0.3183], ["O", 0.9082, 0.1933, 0.946], ["O", 0.4844, 0.5509, 0.6047], ["O", 0.1403, 0.7772, 0.5904], ["O", 0.8233, 0.4003, 0.4424], ["Ca", 0.2724, 0.8876, 0.5019], ["O", 0.3261, 0.0085, 0.6217], ["O", 0.5459, 0.8336, 0.6265], ["O", 0.4297, 0.2435, 0.9473], ["O", 0.2917, 0.1832, 0.785], ["Si", 0.3686, 0.0561, 0.1265], ["O", 0.9814, 0.6808, 0.4458], ["O", 0.2628, 0.8184, 0.9484], ["Si", 0.7522, 0.4024, 0.7482], ["O", 0.9465, 0.4214, 0.9408], ["O", 0.8361, 0.6588, 0.1854], ["O", 0.0508, 0.8224, 0.2444], ["O", 0.7532, 0.1047, 0.1321], ["O", 0.4404, 0.5003, 0.3972], ["O", 0.0726, 0.5285, 0.7725], ["O", 0.2844, 0.4883, 0.2576]]}, "run_times": ["r²SCAN and HSE06 on the channel's crystal in our DFT code (8 atoms): 26 s on 16 vCPUs (Intel Xeon).", "melt, quench and vibrations of the glass with PET-MAD, 6 runs (116 atoms): 1,632 to 4,626 s each on 4 vCPUs (AMD EPYC, Intel Xeon).", "r²SCAN relaxation of the glass in our DFT code, 6 runs (116 atoms): 121 to 606 s each on 16 vCPUs (AMD EPYC, Intel Xeon).", "levels of the glass in our DFT code, once with HSE06 and twice with dielectric-dependent PBE0, 6 runs (116 atoms): 192 to 542 s each on 16 vCPUs (AMD EPYC, Intel Xeon).", "melt and quench of the insulator on the channel with PET-MAD, 10 runs (229 atoms): 772 to 1,442 s each on 16 vCPUs (AMD EPYC, Intel Xeon).", "r²SCAN relaxation of the stack in our DFT code, 10 runs (229 atoms): 102 to 323 s each on 16 vCPUs (AMD EPYC, Intel Xeon)."]}